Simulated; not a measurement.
{"molecule": "Rh(hfac)(CO)", "what": "The cross section and rate for the ionisation of carbonyl(hexafluoroacetylacetonato)rhodium by electrons, with its polarisability, in the gas", "formula": "C6HF6O3Rh", "ligands": {"hfac": "hexafluoroacetylacetonato", "CO": "carbonyl"}, "about": "Each species is calculated as one molecule in vacuum, in its lowest form found. Molecules are chosen to fill series, and some have never been made.", "series": ["The ions of Rh(CO)X, in the gas", "The ions of Rh(hfac)L (L neutral), in the gas", "The ions of Rh(hfac)(CO)ₙ, in the gas"], "method": {"structure": "The lowest form found of the neutral, a singlet, from starts that the learned potential OrbMol-v2 proposed. It was relaxed in ωB97X-D3(BJ), in PySCF.", "cross_section": "The binary-encounter-Bethe (BEB) model of Kim and Rudd (Phys. Rev. A 50, 3954), a formula with no fitted constant, on the binding and kinetic energies of Hartree–Fock orbitals from PySCF 2.15.1. Those are in def2-TZVP. The level with the largest share (100%) of the orbital that ωB97X-D3(BJ)'s ion lacks is moved to ωB97M-V's vertical ionisation energy, as is any that lies above that, and the others keep Hartree–Fock's energies, which are often too deep. The rates depend strongly on those levels, so they're rougher than the peak. It's the total over all the ions that a collision gives, but leaves out excitation followed by autoionisation. Orbitals of like energies are listed together. Atoms beyond Ne have that basis uncontracted, and SBKJC core potentials, after Huo and Kim (Chem. Phys. Lett. 319, 576). Ionisation from those cores is left out.", "on_G₀W₀'s_levels": "The same sum, on ωB97X-D3(BJ)'s orbitals in that basis, with their binding energies from PySCF's G₀W₀ (density-fitted, by analytic continuation), and with no level moved. Each estimates a band of the photoelectron spectrum, without spin–orbit coupling, though beyond about 20 eV a real band often breaks up into satellites. Levels that DFT puts deeper than 40 eV only keep DFT's energies, and are marked so. A level's make-up is Löwdin's, in the free atoms' orbitals.", "dipole_and_polarisability": "ωB97M-V without its VV10 term, in PySCF, with all electrons in x2c-TZVPPall and diffuse functions. The polarisability is the electronic part alone, from the dipole in small static fields."}, "checks_against_measurements": ["On 1 measured peak cross section of a transition metal's compound, BEB on Hartree–Fock's levels is off by 0.30 Å² (2.0%), but that is too few to judge. BEB on G₀W₀'s levels is off by 9.7%.", "The rates, and the cross sections away from the peak, aren't checked.", "On 23 measured first photoelectron bands of transition metals' compounds (mostly closed shells), G₀W₀ is off by a mean of 0.25 eV (2.6%) and at most 0.7 eV, which passes the limit of 5% that was set beforehand. Their deeper levels aren't checked.", "On 16 measured polarisabilities (of hydrides, halides, three metallocenes and OsO4), ωB97M-V is off by a mean of 0.31 Å³ (3.6%), which passes the limit of 6% that was set beforehand, as do its trends. It had no case like this one, so this counts as unchecked."], "vertical_ionisation_energy_eV": {"ωB97M-V": 8.61, "PBE0-D3(BJ)": 8.53, "r²SCAN-D4": 8.46, "B2GP-PLYP-D3(BJ)": 8.77}, "Hartree–Fock_orbitals_[binding_eV,kinetic_eV,electrons]": [[10.2, 50.8, 2], [10.3, 69.0, 2, "moved to the ionisation energy"], [11.2, 73.0, 2], [11.7, 62.1, 2], [12.3, 76.6, 2], [13.5, 66.4, 2], [14.7, 64.3, 2], [16.1, 55.2, 2], [16.6, 55.2, 2], [17.0, 50.1, 2], [17.3, 70.0, 2], [17.9, 53.3, 4], [18.1, 65.8, 2], [18.1, 92.4, 4], [18.5, 88.5, 8], [18.8, 61.0, 2], [19.4, 74.3, 2], [19.8, 83.3, 6], [20.2, 69.7, 2], [21.3, 63.5, 4], [22.6, 71.3, 4], [22.9, 74.7, 6], [23.9, 60.6, 2], [25.0, 68.4, 2], [27.2, 68.9, 2], [28.5, 64.0, 2], [30.3, 50.0, 2], [39.0, 71.2, 4], [41.5, 77.7, 2], [44.9, 105.1, 8], [47.5, 91.1, 4], [64.5, 64.8, 6], [101.9, 43.1, 2], [309.1, 436.0, 8], [313.8, 436.5, 4], [561.3, 794.4, 6], [717.1, 1013.4, 12]], "BEB_cross_section_Å²": {"10 eV": 0.155, "12 eV": 0.617, "15 eV": 1.75, "20 eV": 4.28, "30 eV": 10.8, "50 eV": 18.2, "70 eV": 21.2, "100 eV": 22.5, "200 eV": 20.2, "500 eV": 13.2, "1000 eV": 8.33}, "its_peak": {"eV": 106, "Å²": 22.5}, "BEB_rate_coefficient_for_Maxwellian_electrons_m³_per_s": {"kT = 2 eV": {"value": 3.4e-16, "with_the_methods'_highest_and_lowest_ionisation_energies": [3.2e-16, 3.6e-16]}, "kT = 3 eV": {"value": 2.6e-15, "with_the_methods'_highest_and_lowest_ionisation_energies": [2.5e-15, 2.7e-15]}, "kT = 5 eV": {"value": 1.8e-14, "with_the_methods'_highest_and_lowest_ionisation_energies": [1.8e-14, 1.8e-14]}, "kT = 10 eV": {"value": 1.1e-13, "with_the_methods'_highest_and_lowest_ionisation_energies": [1.1e-13, 1.1e-13]}}, "on_G₀W₀'s_levels": {"G₀W₀_levels_[binding_eV,kinetic_eV,electrons,make-up]": [[8.6, 67.7, 2, "83% Rh 4d"], [9.0, 67.4, 2, "61% Rh 4d, 20% O 2p"], [9.4, 68.8, 2, "76% Rh 4d"], [10.1, 75.7, 2, "75% Rh 4d"], [10.4, 52.5, 2, "40% C 2p, 39% Rh 4d"], [11.8, 68.8, 2, "50% O 2p, 24% C 2p"], [12.7, 67.7, 2, "49% O 2p"], [14.5, 68.9, 2, "49% O 2p, 32% F 2p"], [15.0, 69.0, 2, "42% F 2p, 23% C 2p"], [15.1, 77.7, 2, "57% F 2p, 21% O 2p"], [15.5, 82.7, 2, "74% F 2p"], [15.6, 95.2, 4, "96% F 2p"], [16.0, 63.3, 2, "27% O 2p, 23% F 2p"], [16.1, 67.3, 2, "51% F 2p, 24% C 2p"], [16.1, 85.7, 6, "83% F 2p"], [16.3, 56.1, 4, "57% O 2p, 28% C 2p"], [16.9, 60.5, 2, "34% F 2p, 22% C 2p"], [17.0, 77.5, 6, "78% F 2p"], [17.2, 81.8, 2, "92% F 2p"], [17.7, 60.6, 2, "42% O 2p, 31% C 2p"], [18.7, 61.4, 2, "46% O 2p"], [18.8, 63.7, 2, "35% F 2p, 32% C 2p"], [19.5, 64.3, 2, "36% O 2p, 21% C 2s"], [20.6, 75.5, 8, "70% F 2p"], [21.2, 61.1, 2, "42% F 2p, 36% C 2p"], [22.3, 72.1, 2, "47% F 2p, 22% C 2p"], [24.0, 70.4, 2, "35% F 2p, 22% C 2s"], [24.8, 64.4, 2, "30% C 2p, 26% C 2s"], [25.8, 50.9, 2, "48% C 2s, 30% C 2p"], [33.0, 72.3, 4, "57% O 2s"], [35.1, 78.8, 2, "57% O 2s"], [38.4, 105.4, 8, "82% F 2s"], [40.0, 89.3, 4, "68% F 2s, 21% C 2s", "DFT's"], [56.6, 65.3, 4, "100% Rh 4p", "DFT's"], [57.7, 64.9, 2, "98% Rh 4p", "DFT's"], [90.3, 43.8, 2, "98% Rh 4s", "DFT's"], [282.7, 435.4, 8, "99% C 1s", "DFT's"], [287.1, 435.9, 4, "100% C 1s", "DFT's"], [525.0, 793.8, 6, "100% O 1s", "DFT's"], [675.3, 1012.8, 12, "100% F 1s", "DFT's"]], "BEB_cross_section_Å²": {"10 eV": 0.319, "12 eV": 1.23, "15 eV": 2.83, "20 eV": 6.9, "30 eV": 14.9, "50 eV": 23.2, "70 eV": 26.3, "100 eV": 27.4, "200 eV": 24.1, "500 eV": 15.4, "1000 eV": 9.7}, "its_peak": {"eV": 99, "Å²": 27.4}, "BEB_rate_coefficient_for_Maxwellian_electrons_m³_per_s": {"kT = 2 eV": 6.1e-16, "kT = 3 eV": 4.4e-15, "kT = 5 eV": 2.7e-14, "kT = 10 eV": 1.5e-13}, "agreement": "Its first level, at 8.56 eV, is 1% below ωB97M-V's vertical ionisation energy without its spin–orbit shift. Its peak is 22% above that on Hartree–Fock's levels, and its rate at kT = 3 eV is 67% above theirs."}, "in_ωB97M-V": {"dipole_moment_D": 1.45, "mean_polarisability_Å³": 18.4}, "atoms_in_ωB97X-D3(BJ)_Å": "Rh 0.000 0.000 0.000; F -2.319 -2.817 3.820; C -1.908 -2.840 2.543; F -2.969 -3.119 1.773; F -1.019 -3.835 2.412; C -1.270 -1.502 2.105; O -0.882 -1.541 0.905; C -1.193 -0.454 3.031; C -0.629 0.789 2.727; C -0.586 1.882 3.816; F -1.302 2.947 3.426; F 0.679 2.279 4.019; F -1.080 1.457 4.988; O -0.128 1.162 1.632; H -1.587 -0.617 4.031; C 0.160 -1.021 -1.548; O 0.253 -1.659 -2.488", "run_times": ["ωB97X-D3(BJ) relaxations of a neutral species, with its vibrations, and its single points in four functionals and with spin–orbit coupling, and its ions at that structure, its Hartree–Fock orbitals and its dipole in small fields, in PySCF (17 atoms): 2,791 s on 16 vCPUs (Intel Xeon).", "ωB97X-D3(BJ) single points of a neutral and its cation, with the neutral's Hartree–Fock orbitals and G0W0 levels, in PySCF (17 atoms): 577 s on 16 vCPUs (AMD EPYC)."]}